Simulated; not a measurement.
{"formula": "HoVO4", "space_group": "I4_1/amd", "property": "phonon spectrum", "method": {"name": "harmonic phonons by finite displacements in r²SCAN", "program": "Our DFT code for the forces and phonopy 4.13 for the interpolation, with our own scripts for the force constants and sums", "known_error": "In our tests of r²SCAN on insulators without moments, the highest optical frequency at Γ, without any longitudinal shift, was typically 1.3% from the measured one (91 crystals) and the entropy at 298 K 1.2% (62), with nine in ten within about 6 and 4%, but one soft polar mode was 30% too low."}, "notes": ["The force constants are from frozen waves at 4 distinct wavevectors, on a superlattice that is at least 11 Å across.", "The LO–TO splitting is from Born charges and ε∞ found by perturbation theory in our DFT code with r²SCAN.", "The optical frequencies at Γ are without the shift of the longitudinal modes.", "The sums over the modes are given whether or not the crystal survives to each temperature, and leave out anharmonicity and thermal expansion.", "The sums also lack the part of the 4f electrons that are held in the core.", "An instability between the calculated wavevectors could be missed, as could a weak one to a uniform strain.", "The Debye temperature is that of a Debye spectrum with the same mean frequency, and can lie far from the usual one, which rests on the sound waves.", "The dispersion's lines are in the reciprocal axes of the conventional cell, and run from Γ up to the wave that doubles the primitive cell. A point with * is interpolated, which is least sure for the lowest branches, and can make a real mode imaginary. At ζ = 0 the longitudinal modes have their shift for that direction.", "Wavevectors q are in the reciprocal axes of the conventional cell.", "Our tests of these vibrations against measurement had no crystal with a partly filled 4f shell in the core.", "The remaining notes are on the crystal's structure and ground state.", "Ho is calculated as trivalent, with its 4f electrons held in the core, so their moment and levels are left out. Its PAW file is pslibrary's, regenerated with an added f projector that was set by agreement with VASP.", "The gap in r²SCAN is usually too narrow, but the 4f levels that are left out, above all Pr's and Tb's, can really lie inside a wide gap, and make the real one narrower still."], "caution": "The crystal's structure or ground state is in some doubt; see the notes after the results.", "values": {"has_imaginary_modes": false, "highest_frequency_cm-1": 976, "optical_frequencies_at_gamma_cm-1": [93, 114, 114, 123, 160, 160, 181, 181, 183, 206, 250, 250, 255, 255, 265, 266, 313, 313, 352, 386, 395, 395, 454, 460, 493, 798, 798, 827, 839, 853, 853, 903, 921], "highest_longitudinal_frequency_at_gamma_cm-1": 972, "frequencies_at_zone_boundary_cm-1": {"q = (0, 0, 1)": [53, 53, 102, 102, 120, 120, 164, 164, 186, 186, 193, 193, 236, 236, 261, 261, 264, 264, 292, 292, 296, 296, 379, 379, 417, 417, 490, 490, 791, 791, 865, 865, 901, 901, 914, 914], "q = (1/2, 0, 1/2)": [72, 92, 112, 118, 125, 135, 138, 161, 170, 171, 196, 197, 233, 250, 258, 259, 274, 288, 298, 313, 332, 334, 347, 365, 400, 423, 462, 514, 806, 809, 812, 846, 859, 906, 909, 969], "q = (1/2, 1/2, 0)": [82, 82, 116, 116, 138, 138, 158, 158, 174, 174, 192, 192, 216, 216, 260, 260, 266, 266, 308, 308, 340, 340, 342, 342, 435, 435, 475, 475, 818, 818, 844, 844, 899, 899, 922, 922]}, "dispersion_cm-1": {"(ζ, 0, 0)": {"ζ = 0": [0, 0, 0, 93, 114, 114, 123, 160, 160, 181, 183, 206, 215, 250, 250, 255, 265, 266, 284, 313, 313, 352, 386, 395, 395, 454, 460, 493, 798, 827, 839, 853, 853, 903, 921, 943], "ζ = 1/2*": [47, 64, 101, 113, 129, 134, 139, 156, 174, 178, 183, 211, 211, 236, 254, 255, 258, 275, 280, 307, 327, 341, 346, 390, 410, 445, 464, 495, 796, 821, 840, 860, 883, 902, 911, 937], "ζ = 1": [53, 53, 102, 102, 120, 120, 164, 164, 186, 186, 193, 193, 236, 236, 261, 261, 264, 264, 292, 292, 296, 296, 379, 379, 417, 417, 490, 490, 791, 791, 865, 865, 901, 901, 914, 914]}, "(ζ, ζ, 0)": {"ζ = 0": [0, 0, 0, 93, 114, 114, 123, 160, 160, 181, 183, 206, 215, 250, 250, 255, 265, 266, 284, 313, 313, 352, 386, 395, 395, 454, 460, 493, 798, 827, 839, 853, 853, 903, 921, 943], "ζ = 1/4*": [44, 67, 88, 110, 112, 125, 130, 159, 171, 179, 186, 210, 211, 232, 252, 253, 270, 277, 286, 313, 320, 338, 376, 377, 403, 456, 459, 490, 804, 826, 838, 853, 871, 906, 913, 941], "ζ = 1/2": [82, 82, 116, 116, 138, 138, 158, 158, 174, 174, 192, 192, 216, 216, 260, 260, 266, 266, 308, 308, 340, 340, 342, 342, 435, 435, 475, 475, 818, 818, 844, 844, 899, 899, 922, 922]}, "(0, 0, ζ)": {"ζ = 0": [0, 0, 0, 93, 114, 114, 123, 160, 160, 181, 181, 183, 250, 250, 255, 255, 265, 266, 311, 313, 313, 352, 386, 395, 395, 460, 462, 493, 798, 798, 839, 853, 853, 903, 921, 972], "ζ = 1/2*": [61, 61, 87, 87, 115, 141, 141, 143, 159, 197, 197, 205, 221, 253, 253, 269, 277, 299, 299, 322, 322, 327, 348, 348, 389, 424, 466, 524, 806, 806, 820, 845, 845, 905, 911, 974], "ζ = 1": [53, 53, 102, 102, 120, 120, 164, 164, 186, 186, 193, 193, 236, 236, 261, 261, 264, 264, 292, 292, 296, 296, 379, 379, 417, 417, 490, 490, 791, 791, 865, 865, 901, 901, 914, 914]}}, "density_of_states": {"bin_width_cm-1": 50, "percent_of_modes": [1, 5, 13, 13, 6, 14, 9, 6, 5, 4, 1, 0, 0, 0, 0, 1, 9, 4, 7, 2]}, "mean_frequency_cm-1": 387, "mean_frequency_by_element_cm-1": {"Ho": 134, "V": 435, "O": 438}, "debye_temperature_of_the_mean_frequency_K": 742, "widest_gap_cm-1": 267, "branch_groups": [{"branches": 28, "range_cm-1": [0, 524], "kinetic_energy_percent": {"O": 64, "Ho": 21, "V": 15}}, {"branches": 8, "range_cm-1": [791, 976], "kinetic_energy_percent": {"O": 77, "V": 23}}], "zero_point_energy_meV_per_atom": 71.9, "vibrational_free_energy_meV_per_atom": {"50 K": 72, "100 K": 70, "200 K": 60, "298 K": 43, "600 K": -44, "1000 K": -214}, "vibrational_entropy_J_per_K_mol_atoms": {"50 K": 1.3, "100 K": 5.1, "200 K": 13.4, "298 K": 20.1, "600 K": 34.6, "1000 K": 46.6}, "isochoric_heat_capacity_J_per_K_mol_atoms": {"50 K": 3.1, "100 K": 8.5, "200 K": 15.1, "298 K": 18.5, "600 K": 22.6, "1000 K": 24.0}, "isochoric_specific_heat_at_298_K_J_per_g_K": 0.396, "mean_on_site_force_constant_N_per_m": {"Ho": 216, "V": 824, "O": 251}, "rms_displacement_along_one_axis_at_298_K_Å": {"Ho": 0.067, "V": 0.065, "O": 0.094}, "rms_displacement_along_one_axis_at_0_K_Å": {"Ho": 0.03, "V": 0.036, "O": 0.06}, "rms_displacement_by_axis_at_298_K_Å": {"Ho": {"c": 0.063, "perpendicular to c": 0.069}, "V": {"c": 0.058, "perpendicular to c": 0.069}, "O": {"c": 0.085, "perpendicular to c": 0.098}}}, "structure": {"origin_choice": 2, "cell": {"a": 7.09, "c": 6.25}, "sites": [["Ho", "4a", 0, 0.75, 0.125], ["V", "4b", 0, 0.25, 0.375], ["O", "16h", 0, 0.0653, 0.2001]], "relaxed_in": "r²SCAN", "starting_structure": "a measured one from the Crystallography Open Database"}, "measured": ["The measured highest Raman-active phonon that isn't an LO mode is 891 cm⁻¹, the highest Raman-active mode, at room temperature, by Raman scattering (quoted by Barros de Oliveira, thesis, 2012).", "A measured frequency includes anharmonicity, which a harmonic one leaves out, and a mode that the measurement doesn't see can lie higher."], "ground_state": {"method": "r²SCAN", "program": "our DFT code", "energy_above_hull_meV_per_atom": 0, "magnetic_order_without_4f_moments": "none"}, "notes_on_the_results": {"notes": ["The zone's boundary is listed only where a wave doubles the cell. The softest mode there has 65% of its kinetic energy on Ho, 18% on O and 17% on V, and moves the atoms mostly perpendicular to c.", "The remaining notes are on the crystal's structure and ground state.", "Only estimates put some other structures of this formula higher, so one may still be lower. They rest partly on a stored DFT result in our DFT code's r²SCAN+rVV10, shifted by a fit to the scale of our DFT code's r²SCAN, and partly on structures that a learned potential relaxed, and DFT didn't."]}, "run_times": {"this_property": ["Our DFT code, r²SCAN single point, 9 runs (12 atoms, 128 k-points): 13 to 30 s each on 4 vCPUs (AMD EPYC), summing to 3.9 min.", "Our DFT code, r²SCAN single point, 19 runs (24 atoms, 64 k-points): 16 to 27 s each on 16 vCPUs, summing to 5.8 min.", "Our DFT code, r²SCAN DFPT permittivity and Born charges with their ground state (12 atoms, 4×4×4 k-mesh): 1.7 min on 4 vCPUs (AMD EPYC).", "phonopy, phonon spectrum and thermal properties from given force constants (12 atoms): 11 s on 4 vCPUs (Intel Xeon).", "phonopy, phonon density of states from given force constants (12 atoms): 5 s on 4 vCPUs (Intel Xeon).", "phonopy, phonon dispersion from given force constants (12 atoms): 1 s on 4 vCPUs (Intel Xeon).", "Together these used 2.0 vCPU-hours."]}}